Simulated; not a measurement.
{"formula": "Sr2CeF8", "space_group": "I-42m", "property": "refractive index and optical absorption", "method": {"name": "r²SCAN by independent particles, moved to HSE06's gap, without excitons, local fields, phonons or spin–orbit coupling", "program": "dft", "known_error": "In our tests on 54 crystals with direct gaps over 1.2 eV, it missed the refractive index measured below the gap by 3% on average, while Abbe numbers were about a quarter too high, and absorption near the edge was often only half the measured."}, "notes": ["r²SCAN misplaces the f levels of Ce, so the transitions from or to them are unreliable.", "The onsets share the error of HSE06's gap. In our three tests on gaps that end in an empty f level, HSE06 without spin–orbit coupling lay 0 to 1.1 eV above the measured optical gap.", "Coordinates of k are in the reciprocal axes of the conventional cell.", "The remaining notes are on the crystal's structure and ground state.", "The gap of a halide in r²SCAN is typically 25 to 35% too narrow, by our tests."], "caution": "Some of these results are doubtful; see the notes after them.", "structure": {"cell": {"a": 5.554, "c": 12.02}, "sites": [["Sr", "4e", 0, 0, 0.3289], ["Ce", "2a", 0, 0, 0], ["F", "8i", 0.1782, 0.1782, 0.1639], ["F", "8i", 0.2359, 0.2359, 0.4491]], "relaxed_in": "r²SCAN", "starting_structure": "a calculated one, made by putting other elements into a structure from the Materials Project or the Crystallography Open Database and relaxing it with the learned potential PET-OMat"}, "values": {"refractive_index_at_long_wavelengths": 1.52, "electronic_permittivity": 2.31, "refractive_index_at_589_nm": 1.54, "birefringence_at_long_wavelengths": 0.002, "birefringence_at_589_nm": 0.001, "abbe_number": 38, "onset_of_direct_absorption_at_1_per_μm_eV": 4.98, "onset_above_band_gap_eV": 0.01, "onset_of_direct_absorption_at_10_per_μm_eV": 5.08, "direct_absorption_at_589_nm_per_μm": 0, "efficiency_of_an_ideal_solar_cell_0.5_μm_thick_by_direct_absorption_percent": 0.0}, "ground_state": {"method": "r²SCAN", "program": "dft", "energy_above_hull_meV_per_atom": 64, "magnetic_order": "none"}, "notes_on_the_results": {"notes": ["Every transition is moved up by 1.84 eV, which makes the least direct gap 4.97 eV, as in HSE06. That is also its band gap.", "The transition across r²SCAN's least direct gap, at a point near k = (0.24, 0.24, 0), is forbidden or nearly so: its Kane energy 2|p|²/m is under 0.01 eV. No transition at that point up to 3.0 eV higher has a mean Kane energy of 1 eV.", "The polarisations' onsets lie close together: their spread, from where one reaches 1 per μm to where all do, is 0.02 eV.", "Up to 12 eV, the mean ε₂, smoothed by 0.1 eV, has peaks of 2.2 at 5.4 eV, 1.1 at 7.3 eV and 0.63 at 7.8 eV.", "Spin–orbit coupling, which is left out, narrows the least direct gap by 0.13 eV, and may move the onsets by as much."]}, "run_times": {"this_property": ["HSE06 single point with band energies (11 atoms, 32 k-points, bands at 3 k-points): 39 s on 16 vCPUs (Intel Xeon).", "r²SCAN single point with independent-particle optics (11 atoms, 5×5×5 k-mesh, 104 bands, k·p interpolation between the k-points): 76 s on 4 vCPUs (Intel Xeon).", "r²SCAN single point with independent-particle optics (11 atoms, 5×5×5 k-mesh, 1 k-point for the optics, 42 empty bands): 41 s on 4 vCPUs (Intel Xeon).", "Together these used 18 vCPU-minutes."]}}